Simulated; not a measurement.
{"formula": "CrRh5Al4", "space_group": "P4/mmm", "property": "Bader charges", "method": {"name": "r²SCAN, with Bader's analysis of the density", "program": "our DFT code", "known_error": "In our tests on over 100 crystals, our DFT code's and VASP's mean charges of an element differed by 0.01 e in the median, and by about 0.3 e at most, in perchlorates, where our DFT code's match a calculation with all the electrons."}, "notes": ["Sites are numbered by element in the order of the structure's list, and are given only where an element's atoms differ by 0.05 e or more.", "A Bader charge is not an oxidation state: in a salt it's usually smaller, and in an alloy it also counts how the atoms share the space.", "Our own script averages the atoms' charges, and gives any maximum of the density on a bond between two like atoms of a non-metal or metalloid to those atoms.", "Electrons between the atoms, as in an electride, count as an atom's unless the density has a maximum there.", "The remaining notes are on the crystal's structure and ground state.", "r²SCAN puts the magnetic metals Cr, Fe and Co too low in energy beside many of their compounds, so one that has been made can seem unstable, most of all where that element is among its competing phases.", "A non-collinear magnetic order, of which none was calculated, may be lower.", "r²SCAN can give a metal moments that are too large, or that the real one lacks, and can choose the wrong order."], "caution": "The crystal's structure or ground state is in some doubt; see the notes after the results.", "structure": {"cell": {"a": 2.956, "c": 15.291}, "sites": [["Cr", "1a", 0, 0, 0], ["Rh", "1d", 0.5, 0.5, 0.5], ["Rh", "2h", 0.5, 0.5, 0.1107], ["Rh", "2h", 0.5, 0.5, 0.3053], ["Al", "2g", 0, 0, 0.2036], ["Al", "2g", 0, 0, 0.4015]], "relaxed_in": "r²SCAN", "starting_structure": "a calculated one from the Alexandria database"}, "values": {"mean_charges_e": {"Cr": 0.87, "Rh": -1.85, "Al": 2.1}, "charges_of_unlike_sites_e": {"Rh1": -2.05, "Rh2": -1.58, "Rh3": -2.02}, "mean_basin_volumes_Å3": {"Cr": 10.8, "Rh": 20.6, "Al": 4.9}}, "ground_state": {"method": "r²SCAN", "program": "our DFT code", "energy_above_hull_meV_per_atom": 10, "magnetic_order": "antiferromagnetic"}, "notes_on_the_results": {"notes": ["The remaining notes are on the crystal's structure and ground state.", "Against the structure on which the magnetic orders were first compared, the lowest one's relaxation strains the crystal by up to 2.1% and shifts atoms by up to 0.09 Å."]}, "run_times": {"this_property": ["Our DFT code, r²SCAN single point with Bader charges (20 atoms, 800 k-points, spin-polarised): 44 s on 16 vCPUs (AMD EPYC)."]}}